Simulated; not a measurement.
{"what": "Decomposition of Ru(PF3)5 in the gas", "formula": "RuP5F15", "about": "The first step by which one uncharged molecule falls into two, in the gas, which competes with atomic layer deposition. Routes of several steps, chains of radicals, reactions between molecules and those on surfaces weren't searched, and any of them can be far faster. The molecule is a precursor, a co-reactant or a possible by-product of a cycle that deposits a conductor, and may never have been made. Formulas show which atoms are joined, and no multiple bonds.", "method": {"program": "The DFT code, in Gaussian basis sets, with all electrons and scalar relativity (X2C), but for the values that are marked as in plane waves.", "search": "The learned potential OrbMol-v2 searched each species' shapes, conformers and spins. It also ranked the breaking of every bond outside a ring, and the usual eliminations, in which an atom or group moves through a ring of up to six to another that then leaves. It sought the saddles of up to six with low products. DFT followed the loss of each ligand from a metal, and what the potential found likeliest of the rest. Retro-ene steps, those that break two bonds of a ring, and most within one alkyl group weren't searched.", "structures": "The lowest few forms of each low spin, and the saddles, were relaxed in PBE0-D3(BJ), which also gave the harmonic vibrations. That used x2c-TZVPPall on C and H, and the energies' basis on other atoms.", "energies": "Single points on those structures, each with a search for lower electronic states, in x2c-TZVPPall (quadruple zeta from K on) with added diffuse functions, and with no counterpoise correction. Open shells are unrestricted, and so is a singlet where that lowers it. Each species has the spin that is lowest in ωB97M-V, which is the main method, and a saddle has the molecule's. ωB97M(2) is a double hybrid, which can fail badly for a partly filled d shell.", "CCSD(T)": "On restricted Hartree–Fock orbitals, in x2c-TZVPPall, plus MP2's change on going to x2c-QZVPPall with added diffuse functions. Hf to Hg instead have cc-pwCVTZ-PP and cc-pwCVQZ-PP, with core potentials. The valence is correlated, with any shells just under it. It isn't extrapolated to a complete basis.", "plane_waves": "Four functionals that are used on metals' surfaces are shown for comparison, and enter no rate. They are PAW single points on the same structures and spins, with 10 Å or more between periodic images, and cutoffs centred on 510 or 570 eV. RPBE has no dispersion, and optB88-vdW is close kin to rev-vdW-DF2, so their agreement shows little.", "thermal_terms": "An ideal gas of rigid rotors with unscaled harmonic vibrations, in one conformer. The entropy of modes under about 100 cm⁻¹ is damped by Grimme's formula. All the methods share these terms, and the spin–orbit shift.", "charges_and_bond_orders": "Intrinsic charges come from the DFT code's own form of intrinsic atomic orbitals, and bond orders are Wiberg–Mayer indices in similar orbitals.", "rates": "A channel with a saddle has transition-state theory's rate, with no tunnelling. One without is a rough ceiling, as no path was calculated: the equilibrium constant, times the rate at which its products would rejoin at every collision of hard spheres 5 Å across. That ceiling and kT/h cap every channel. A barrier to rejoining, a change of spin or the need to line up can make the real rate lower by powers of ten. Each is then slowed to 100 Pa of N2 by Lindemann and Hinshelwood's formula, with strong collisions and harmonic states. They're forward rates alone, and an error of 10 kJ/mol changes one 8-fold at 300 °C. The shared entropies' error can be tenfold too, and isn't in the spread."}, "check_against_measurements": "On 25 measured binding enthalpies of neutral ligands (mostly CO on transition metals, and amines and ethers on group 13), ωB97M-V is off by a mean of 13 kJ/mol (12%), and misses the marks that were set beforehand. Against 5 measured rates of silanes' and aluminium alkyls' eliminations at high pressure, the rates were off by a mean factor of 18.1 in ωB97M-V, 19.8 in PBE0-D3(BJ) and 86.0 in r²SCAN-D4. As free-energy barriers, in ωB97M-V, 8 differences between them of over 0.2 eV (0.68 on average) were 29% off, and 100% had the right sign. So ωB97M-V missed our pass mark (tenfold, with differences under 50% off and 85% right in sign). No transition metal's rate was checked, nor the slowing at low pressure.", "searched": {"starts_of_the_molecule": 26, "channels_ranked_by_the_learned_potential": 4, "saddles_sought": 0, "saddles_that_it_found": 0}, "channels": [{"reaction": "Ru(PF3)5 → Ru(PF3)4 + PF3", "how": "a ligand leaves the metal", "products_less_the_molecule": {"enthalpy_at_298_K_kJ_per_mol": {"ωB97M-V": 178.6, "PBE0-D3(BJ)": 185.3, "r²SCAN-D4": 183.2, "ωB97M(2)": 190.0, "CCSD(T)": 179.4}, "agreement": "They agree on its sign, and span 11 kJ/mol, or 6% of ωB97M-V's.", "the_same_in_plane_waves": {"rev-vdW-DF2": 152.1, "r²SCAN+rVV10": 186.7, "optB88-vdW": 149.1, "RPBE": 105.5}, "spin–orbit_shift_within_those_kJ_per_mol (self-consistent two-component PBE0's)": -0.1, "PBE0-D3(BJ)_entropy_at_298_K_and_1_bar_J_per_mol_K": 191}, "ceiling_on_the_forward_rate_at_300_°C": {"log10_per_s_in_100_Pa_of_N2": {"ωB97M-V": 3.6, "PBE0-D3(BJ)": 3.0, "r²SCAN-D4": 3.2, "ωB97M(2)": 2.5, "CCSD(T)": 3.5}, "in_ωB97M-V": {"at_high_pressure": {"log10_per_s": 3.6, "Arrhenius_energy_kJ_per_mol": 179, "log10_of_the_prefactor_per_s": 19.9}, "log10_of_the_share_of_10_Pa_of_this_reactant_that_this_step_alone_would_split_at_equilibrium": -1.0}}}], "these_channels_together": {"conditions": "10 Pa of the vapour in 100 Pa of N2. In ωB97M-V at 300 °C the fastest is Ru(PF3)5 → Ru(PF3)4 + PF3, which has only a ceiling. It's for single molecules, with no oligomer counted.", "fastest_of_them_at_300_°C": "the same in every method", "log10_of_the_ceiling_on_the_forward_rate_per_s": {"100 °C": {"ωB97M-V": -5.2, "PBE0-D3(BJ)": -6.2, "r²SCAN-D4": -5.9, "ωB97M(2)": -6.8, "CCSD(T)": -5.3}, "200 °C": {"ωB97M-V": 0.1, "PBE0-D3(BJ)": -0.6, "r²SCAN-D4": -0.4, "ωB97M(2)": -1.2, "CCSD(T)": 0.0}, "300 °C": {"ωB97M-V": 3.6, "PBE0-D3(BJ)": 3.0, "r²SCAN-D4": 3.2, "ωB97M(2)": 2.5, "CCSD(T)": 3.5}, "400 °C": {"ωB97M-V": 5.9, "PBE0-D3(BJ)": 5.4, "r²SCAN-D4": 5.6, "ωB97M(2)": 5.1, "CCSD(T)": 5.9}}, "spread_across_methods_in_powers_of_ten": {"100 °C": 1.6, "200 °C": 1.3, "300 °C": 1.0, "400 °C": 0.8}, "°C_at_which_the_ceiling_on_the_forward_rate_reaches_0.01_per_s": {"ωB97M-V": 155, "PBE0-D3(BJ)": 170, "r²SCAN-D4": 165, "ωB97M(2)": 180, "CCSD(T)": 155}, "°C_at_which_Ru(PF3)5 → Ru(PF3)4 + PF3_alone_would_split_1%_of_10_Pa_of_its_reactant_at_equilibrium": {"ωB97M-V": 240, "PBE0-D3(BJ)": 260, "r²SCAN-D4": 250, "ωB97M(2)": 270, "CCSD(T)": 240}}, "species": [{"species": "Ru(PF3)5", "spin_in_ωB97M-V": "singlet", "spins_relaxed_in_DFT": ["singlet"], "in_PBE0-D3(BJ)": {"ligands": [{"ligand": "PF3", "count": 3, "distances_Å": {"Ru–P": [2.22]}, "summed_bond_order": 0.68, "intrinsic_charge_e": 0.0}, {"ligand": "PF3", "count": 2, "distances_Å": {"Ru–P": [2.235]}, "summed_bond_order": 0.69, "intrinsic_charge_e": 0.14}], "centre's_charge_e": {"intrinsic": -0.3, "Bader": -0.12}, "dipole_moment_D": 0.01, "highest_filled_level_eV": -7.5, "orbital_gap_eV": 6.11, "zero_point_energy_kJ_per_mol": 143.1, "entropy_at_298_K_J_per_mol_K": 701, "atoms_Å": "Ru 0.000 0.000 0.000; F -2.227 0.104 -2.408; P -0.919 -0.605 -1.928; F -0.092 -0.466 -3.248; F -1.402 -2.072 -2.164; F -0.992 -2.168 2.259; P 0.264 -1.469 1.645; F 0.921 -1.044 2.997; F 1.137 -2.743 1.405; F -3.181 -0.492 0.621; P -2.021 0.523 0.797; F -2.736 1.788 0.256; F -2.181 0.796 2.315; F 0.019 2.964 1.413; P 0.663 2.100 0.280; F 2.165 2.396 0.598; F 0.506 3.149 -0.868; F 2.668 0.374 -1.868; P 2.017 -0.537 -0.795; F 3.211 -0.625 0.191; F 2.204 -1.903 -1.507"}}, {"species": "Ru(PF3)4", "spin_in_ωB97M-V": "singlet", "spins_relaxed_in_DFT": ["singlet", "triplet"], "other_low_spins'_electronic_energies_over_it_kJ_per_mol": {"triplet": {"ωB97M-V": 43.7, "PBE0-D3(BJ)": 36.6, "r²SCAN-D4": 33.7, "ωB97M(2)": 52.2}}, "in_PBE0-D3(BJ)": {"ligands": [{"ligand": "PF3", "count": 2, "distances_Å": {"Ru–P": [2.23]}, "summed_bond_order": 0.74, "intrinsic_charge_e": 0.13}, {"ligand": "PF3", "count": 2, "distances_Å": {"Ru–P": [2.178]}, "summed_bond_order": 0.84, "intrinsic_charge_e": 0.06}], "centre's_charge_e": {"intrinsic": -0.38, "Bader": -0.05}, "atoms_Å": "Ru 0.000 0.000 0.000; F 1.120 1.805 -2.294; P 1.618 1.212 -0.943; F 2.194 2.510 -0.311; F 2.967 0.611 -1.427; F -2.139 -2.545 0.406; P -1.963 -1.001 0.347; F -2.907 -0.649 1.530; F -2.932 -0.694 -0.833; F 2.634 -1.780 0.240; P 1.115 -1.868 -0.109; F 0.721 -2.962 0.933; F 1.258 -2.822 -1.344; F -0.955 2.631 1.877; P -0.163 1.284 1.752; F -0.725 0.611 3.044; F 1.185 1.798 2.351"}}, {"species": "PF3", "spin_in_ωB97M-V": "singlet", "in_PBE0-D3(BJ)": {"bond_lengths_Å": {"P–F": [1.57]}, "atoms_Å": "F 0.000 0.000 0.000; P -0.505 -0.450 -1.419; F -0.763 -1.964 -1.078; F -1.989 0.050 -1.281"}}], "relaxed_again_in_plane_waves": {"method": "From the same search, relaxed in rev-vdW-DF2 with the spin held, and with vibrations by finite differences. Its entropy is harmonic, at 1 bar, with softer modes raised to 50 cm⁻¹.", "species": [{"species": "Ru(PF3)5", "in_rev-vdW-DF2": {"spin": "singlet", "entropy_at_298_K_J_per_mol_K": 745, "wavenumbers_cm⁻¹_(imaginary_as_negative)": "2 15 17 32 32 38 38 68 68 71 72 75 169 175 175 185 186 202 207 210 210 213 215 215 306 306 313 335 347 348 349 349 364 364 381 393 393 480 480 483 487 510 792 792 804 809 815 816 816 817 817 845 865 865 869 869 912"}}]}, "run_times": ["search over shapes, conformers and spins, with the learned potential OrbMol-v2, 3 runs (4 to 21 atoms): 14 to 255 s each on 4 vCPUs (AMD EPYC).", "rev-vdW-DF2 relaxations and vibrations in plane waves, in the DFT code (21 atoms): 1,248 s on 16 vCPUs (AMD EPYC).", "single points in four functionals in plane waves, in the DFT code, 3 runs (17 to 21 atoms): 75 to 131 s each on 16 vCPUs (AMD EPYC).", "PBE0-D3(BJ) relaxations and vibrations, in the DFT code, 2 runs (17 to 21 atoms): 976 to 4,129 s each on 16 vCPUs (AMD EPYC).", "single points in four functionals, with PBE0's charges and bond orders, in the DFT code, 3 runs (17 to 21 atoms): 145 to 382 s each on 16 vCPUs (AMD EPYC).", "survey of the ways to fall apart, with the learned potential OrbMol-v2 (21 atoms): 92 s on 4 vCPUs (AMD EPYC).", "PBE0 single points without and with spin–orbit coupling, in the DFT code (21 atoms): 30 s on 16 vCPUs (AMD EPYC).", "CCSD(T) in a triple-zeta basis, and MP2 in a quadruple-zeta one, in the DFT code (21 atoms): 147 s on one H200.", "PBE0 single points without and with spin–orbit coupling, in the DFT code (17 atoms): 49 s on 8 vCPUs (AMD EPYC).", "CCSD(T) in a triple-zeta basis, and MP2 in a quadruple-zeta one, in the DFT code (17 atoms): 70 s on one H100.", "PBE0-D3(BJ) relaxations and vibrations, in the DFT code (4 atoms): 19 s on 4 vCPUs (AMD EPYC).", "single points in four functionals, with PBE0's charges and bond orders, in the DFT code (4 atoms): 13 s on 4 vCPUs (AMD EPYC).", "PBE0 single points without and with spin–orbit coupling, in the DFT code (4 atoms): 4 s on 4 vCPUs (AMD EPYC).", "CCSD(T) in a triple-zeta basis, and MP2 in a quadruple-zeta one, in the DFT code (4 atoms): 8 s on 4 vCPUs (AMD EPYC).", "single points in four functionals in plane waves, in the DFT code (4 atoms): 48 s on 8 vCPUs (AMD EPYC)."]}